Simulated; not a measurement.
{"series": "On chlorides, heavier halides and chlorinated surfaces, a metal atom takes as many NMe₂ as its valence", "what_changes": "the surface", "about": "These values are gathered from the members' own records, and the series may have further members that aren't given here. A pair of members is compared in the methods that have both. The methods disagree on it if two put it in opposite orders, each by more than any stated margin, and it's otherwise too close to tell if one is within that margin. Signs are counted likewise. A percentage is null where the mean size is within the margin. Agreement between methods doesn't show that they're right.", "quantities": [{"quantity": "the energy to take up the last ligand from its acid, in eV"}, {"quantity": "the energy for the atom to leave with its ligands, in eV"}, {"quantity": "the energy of the whole removal from this site, in eV"}, {"quantity": "the energy of the whole removal from the bulk crystal, in eV", "methods_and_checks": ["A model of a step in thermal atomic layer etching. Materials and reagents are varied systematically, so this pair needn't be a known or workable etch. Each value is the energy of its equation's right side less the left, so a large positive one is a very unfavourable step. What isn't in square brackets is a gas. Each gas is the one written molecule, though some would condense or form dimers, as those of Al and Ga do strongly. Plane-wave PAW DFT, with no zero-point terms. Learned potentials proposed the structures, r²SCAN+rVV10 converged them, and any other method is a single point on those. RPBE has no dispersion term, so can put a state that dispersion binds, as it does a large adsorbed molecule, far too high. This sort missed our check against the temperatures at which chlorosilanes and TiCl₄ begin to etch fluoride powders, which tests only an order. Over 17 cases, the energy of an atom's whole removal from one flat face in r²SCAN+rVV10 put 28 of 38 like pairs (74%) in the measured order, where the mark was 75% and chance gives 50%. Those cases rest on seven slabs, and no other ligand or sort of surface was tested. With two or more ligands on the atom, one search alone can miss a far lower form. "], "members": [{"member": "AgCl(100)", "note": "[Ag's share of the crystal] + HNMe₂ → Ag(NMe₂) + HCl. It doesn't depend on the face. Its own record lists a doubt.", "r²SCAN+rVV10": 4.14, "HSE06-D3(BJ)": 4.2, "rev-vdW-DF2": 3.49, "RPBE": 2.6, "ωB97M-V": 4.25}, {"member": "CoCl₂(10-14)", "note": "[Co's share of the crystal] + 2 HNMe₂ → Co(NMe₂)₂ + 2 HCl. It doesn't depend on the face.", "r²SCAN+rVV10": 4.33, "HSE06-D3(BJ)": 4.72, "rev-vdW-DF2": 3.54, "RPBE": 2.69, "ωB97M-V": 4.8}, {"member": "CoCl₂(10-14) with one added CoCl₂ unit", "note": "[Co's share of the crystal] + 2 HNMe₂ → Co(NMe₂)₂ + 2 HCl. It doesn't depend on the face.", "r²SCAN+rVV10": 4.33, "HSE06-D3(BJ)": 4.72, "rev-vdW-DF2": 3.54, "RPBE": 2.69, "ωB97M-V": 4.8}, {"member": "CuCl(110)", "note": "[Cu's share of the crystal] + HNMe₂ → Cu(NMe₂) + HCl. It doesn't depend on the face. Its own record lists a doubt.", "r²SCAN+rVV10": 4.07, "HSE06-D3(BJ)": 4.19, "rev-vdW-DF2": 3.48, "RPBE": 2.72, "ωB97M-V": 4.02}, {"member": "CuCl₂(001)", "note": "[Cu's share of the crystal] + 2 HNMe₂ → Cu(NMe₂)₂ + 2 HCl. It doesn't depend on the face. Its own record lists a doubt.", "r²SCAN+rVV10": 3.05, "HSE06-D3(BJ)": 3.39, "rev-vdW-DF2": 2.44, "RPBE": 1.63}, {"member": "CuI(110)", "note": "[Cu's share of the crystal] + HNMe₂ → Cu(NMe₂) + HI. It doesn't depend on the face. Its own record lists a doubt.", "r²SCAN+rVV10": 4.56, "HSE06-D3(BJ)": 4.92, "rev-vdW-DF2": 3.98, "RPBE": 3.23, "ωB97M-V": 4.58}, {"member": "LaCl₃(10-10)", "note": "[La's share of the crystal] + 3 HNMe₂ → La(NMe₂)₃ + 3 HCl. It doesn't depend on the face.", "r²SCAN+rVV10": 7.91, "HSE06-D3(BJ)": 8.05, "rev-vdW-DF2": 7.3, "RPBE": 5.95, "ωB97M-V": 8.3}, {"member": "MgCl₂(10-14)", "note": "[Mg's share of the crystal] + 2 HNMe₂ → Mg(NMe₂)₂ + 2 HCl. It doesn't depend on the face.", "r²SCAN+rVV10": 6.04, "HSE06-D3(BJ)": 6.09, "rev-vdW-DF2": 5.5, "RPBE": 4.75, "ωB97M-V": 6.0}, {"member": "MnCl₂(10-14)", "note": "[Mn's share of the crystal] + 2 HNMe₂ → Mn(NMe₂)₂ + 2 HCl. It doesn't depend on the face.", "r²SCAN+rVV10": 5.02, "HSE06-D3(BJ)": 5.26, "rev-vdW-DF2": 4.28, "RPBE": 3.47, "ωB97M-V": 5.4}, {"member": "NiCl₂(10-14)", "note": "[Ni's share of the crystal] + 2 HNMe₂ → Ni(NMe₂)₂ + 2 HCl. The Ni ion's spin changes, on which methods differ much. It doesn't depend on the face. Its own record lists a doubt.", "r²SCAN+rVV10": 4.32, "HSE06-D3(BJ)": 4.59, "rev-vdW-DF2": 3.05, "RPBE": 2.28, "ωB97M-V": 4.76}, {"member": "NiCl₂(10-14) with one added NiCl₂ unit", "note": "[Ni's share of the crystal] + 2 HNMe₂ → Ni(NMe₂)₂ + 2 HCl. The Ni ion's spin changes, on which methods differ much. It doesn't depend on the face. Its own record lists a doubt.", "r²SCAN+rVV10": 4.32, "HSE06-D3(BJ)": 4.59, "rev-vdW-DF2": 3.05, "RPBE": 2.28, "ωB97M-V": 4.76}, {"member": "α-PdCl₂(110)", "note": "[Pd's share of the crystal] + 2 HNMe₂ → Pd(NMe₂)₂ + 2 HCl. It doesn't depend on the face.", "r²SCAN+rVV10": 3.67, "HSE06-D3(BJ)": 4.02, "rev-vdW-DF2": 3.09, "RPBE": 2.19}, {"member": "δ-ZnCl₂(100)", "note": "[Zn's share of the crystal] + 2 HNMe₂ → Zn(NMe₂)₂ + 2 HCl. It doesn't depend on the face.", "r²SCAN+rVV10": 4.17, "HSE06-D3(BJ)": 4.25, "rev-vdW-DF2": 3.66, "RPBE": 3.02, "ωB97M-V": 4.18}], "agreement": {"margin": 0.03, "all methods but RPBE": {"on_each_member's_sign": {"agree": 13, "disagree": 0}, "on_each_pair's_order": {"agree": 56, "disagree": 15, "too_close_to_tell": 7}}, "all methods": {"on_each_member's_sign": {"agree": 13, "disagree": 0}, "on_each_pair's_order": {"agree": 54, "disagree": 16, "too_close_to_tell": 8}}, "HSE06-D3(BJ) against r²SCAN+rVV10": {"on_each_member's_sign": {"agree": 13, "disagree": 0}, "on_each_pair's_order": {"agree": 70, "disagree": 0, "too_close_to_tell": 8}, "mean_difference": 0.235, "mean_absolute_difference_as_percent_of_the_mean_size": 5.1, "mean_absolute_difference_in_changes_between_members_as_percent_of_their_mean_size": 12.8}, "rev-vdW-DF2 against r²SCAN+rVV10": {"on_each_member's_sign": {"agree": 13, "disagree": 0}, "on_each_pair's_order": {"agree": 60, "disagree": 10, "too_close_to_tell": 8}, "mean_difference": -0.733, "mean_absolute_difference_as_percent_of_the_mean_size": 15.9, "mean_absolute_difference_in_changes_between_members_as_percent_of_their_mean_size": 21.6}, "ωB97M-V against r²SCAN+rVV10": {"on_each_member's_sign": {"agree": 11, "disagree": 0}, "on_each_pair's_order": {"agree": 44, "disagree": 4, "too_close_to_tell": 7}, "mean_difference": 0.24, "mean_absolute_difference_as_percent_of_the_mean_size": 5.3, "mean_absolute_difference_in_changes_between_members_as_percent_of_their_mean_size": 23.6}, "RPBE against r²SCAN+rVV10": {"on_each_member's_sign": {"agree": 13, "disagree": 0}, "on_each_pair's_order": {"agree": 60, "disagree": 9, "too_close_to_tell": 9}, "mean_difference": -1.57, "mean_absolute_difference_as_percent_of_the_mean_size": 34.1, "mean_absolute_difference_in_changes_between_members_as_percent_of_their_mean_size": 28.0}}}]}